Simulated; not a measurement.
{"formula": "Na14Mg2Te9", "space_group": "P-3", "property": "point defect", "of": {"defect": "Sb on Te's site", "site": ["Te", "6g", 0.0465, 0.6938, 0.6629]}, "method": {"name": "HSE06 supercell at one k-point, with the atoms held where r²SCAN+rVV10 left them after a search in PBEsol, and corrected for its size", "program": "VASP 6.6.1, with our DFT code for the band gap and the permittivities, and pydefect 0.10.1 for the correction"}, "notes": ["Charges from +3 to −1 were calculated, in a supercell of 75 atoms whose images lie 15.1 Å apart. There, at one mean-value k-point, away from Γ, VASP relaxed 20 defect structures with PBEsol, and then, with r²SCAN+rVV10, the best at each charge that the defect held. A relaxation stops, often at its first step in the second functional, once it is predicted to gain under 4 meV more in the first or 8 meV in the second, and that gain is counted. One that runs out of steps may have up to 50 meV left. The size correction (after Kumagai and Oba) uses a static permittivity of 6.5 to 6.7 by axis. Of three sites it is on the one that is lowest at a charge of −1, by 0.02 and 0.15 eV in PBEsol. Its other charges were started only there, and on another site its levels may differ.", "The remaining notes are on the crystal's structure and ground state.", "The gap in r²SCAN+rVV10 is typically 20 to 30% too narrow, by our tests.", "With spin–orbit coupling a gap in r²SCAN+rVV10 is usually too narrow, so it needn't be nearer the real one than the gap without."], "caution": "Some of these results are doubtful; see the notes after them.", "values": {"host_band_gap_eV": 3.03, "stable_charges": [3, 1, 0, -1], "transition_levels": [{"charges": "+3/+1", "above_valence_band_eV": 0.25, "below_conduction_band_eV": 2.77}, {"charges": "+1/0", "above_valence_band_eV": 0.77, "below_conduction_band_eV": 2.26}, {"charges": "0/-1", "above_valence_band_eV": 1.52, "below_conduction_band_eV": 1.5}]}, "structure": {"cell": {"a": 8.786, "c": 12.303}, "sites": [["Na", "2c", 0, 0, 0.251], ["Na", "6g", 0.0241, 0.3498, 0.0891], ["Na", "6g", 0.0538, 0.682, 0.4078], ["Mg", "2d", "1/3", "2/3", 0.7422], ["Te", "1a", 0, 0, 0], ["Te", "2d", "1/3", "2/3", 0.9715], ["Te", "6g", 0.0465, 0.6938, 0.6629]], "relaxed_in": "r²SCAN+rVV10", "starting_structure": "a calculated one from the Alexandria database"}, "ground_state": {"method": "r²SCAN+rVV10", "program": "our DFT code", "energy_above_hull_meV_per_atom": 7, "magnetic_order": "none"}, "notes_on_the_results": {"notes": ["VASP then ran HSE06 on five of the defect's structures and on the perfect cell, with the atoms held. Those are the states that were stable in r²SCAN or might become so, and the hybrid hasn't tested any other charge. The valence-band top is the perfect cell's highest level, moved by r²SCAN's step from its k-point to the true top, and the gap of 3.0 eV is HSE06's by our DFT code. These values leave out spin–orbit coupling, which narrows the ground state's gap by 0.23 eV.", "As the Fermi level rises through the gap, the defect's charge goes from +3 to +1, then 0, then −1. (+3/+1) lies 0.25 eV above the valence-band top and 2.77 eV below the conduction-band bottom. It takes more than one electron at once (negative U), and there the charge +2 lies 0.12 eV higher. (+1/0) lies 0.77 eV above the valence-band top and 2.26 eV below the conduction-band bottom. (0/−1) lies 1.52 eV above the valence-band top and 1.50 eV below the conduction-band bottom.", "Counting from the valence-band top, the study from r²SCAN+rVV10's energies, in the same gap, has (+3/+1) at 0.23 eV; (+1/0) at 0.61 eV; (0/−1) at 1.54 eV.", "At a charge of −1, it has 1 Mg at 2.75 Å and 6 Na at 2.98 to 3.07 Å, where Te had 1 Mg at 2.82 Å and 6 Na at 3.08 to 3.15 Å. At a charge of 0, with one unpaired electron and 82% of the atoms' spin on one Sb, it has 1 Mg at 2.83 Å and 6 Na at 3.09 to 3.24 Å, where Te had 1 Mg at 2.82 Å and 6 Na at 3.08 to 3.15 Å. At a charge of +1, it has 1 Mg at 2.77 Å, 1 Te at 2.98 Å and 5 Na at 3.02 to 3.40 Å, where Te had 1 Mg at 2.82 Å and 6 Na at 3.08 to 3.15 Å (of which 1 Na is now 3.86 Å away), and lies 0.6 Å off the site, and one Te atom has moved 1.1 Å towards the defect's site. At a charge of +3, it has 3 Te at 2.93 to 3.23 Å and 1 Na at 3.26 Å, where Te had 1 Mg at 2.82 Å and 6 Na at 3.08 to 3.15 Å (of which 5 Na are now 3.81 to 5.94 Å away and 1 Mg is now 3.86 Å away), and lies 3.3 Å off the site, and one Na atom has moved 3.3 Å away from the defect's site.", "That near the valence-band top, and at so high a charge, (+3/+1) may not lie in the gap at all, given the error of the correction for the cell's size.", "At a charge of +3 it has moved so far that it is really an interstitial beside a vacancy. Only the nearest neighbours are listed, so longer bonds may be left out.", "In the study in r²SCAN, the last hole at a charge of +3 is bound hardly more deeply, if at all, than one that traps itself in the perfect crystal, which gains 0.22 eV with its self-interaction avoided. So it may belong or pass to the host, and that charge may not be stable. HSE06 often makes so wide a gap too narrow, by a few tenths of an eV or, in the widest, by over 2 eV, so levels may lie further from one edge or both than is given, and one just inside the true gap may be missed.", "The remaining notes are on the crystal's structure and ground state.", "The ground state's band edges weren't searched for again with spin–orbit coupling, so its gap with that may be too wide."], "on_the_method": {"known_error": "Only two deep acceptors' levels were checked, which were 0.06 and 0.13 eV deeper than measured."}}, "run_times": {"this_property": ["Our DFT code, r²SCAN single point (25 atoms, 18 k-points): 22 s on 4 vCPUs (Intel Xeon).", "Our DFT code, r²SCAN single point (25 atoms, 48 k-points): 14 s on 16 vCPUs (Intel Xeon).", "Our DFT code, r²SCAN single point with band energies, 3 runs (25 atoms): from 15 s (24 k-points, bands at 4 k-points) to 28 s (18 k-points, bands at 37 k-points) on 16 vCPUs (Intel Xeon), summing to 67 s.", "Our DFT code, HSE06 single point with band energies (25 atoms, 18 k-points, bands at 2 k-points): 3.5 min on 32 vCPUs (Intel Xeon).", "Our DFT code, r²SCAN DFPT Γ-point phonons, permittivity and Born charges with their ground state (25 atoms, 18 k-points, further k-points of its own for the field's response): 3.1 min on 16 vCPUs (Intel Xeon).", "pydefect, finite-size charge corrections, 25 runs: 2 to 3 s each on 4 vCPUs, summing to 56 s.", "Its runs, timed or not, include those on the perfect crystal, and the semilocal search for the defect's structures."]}}